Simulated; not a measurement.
{"formula": "SrLaIr2Ge4", "space_group": "Amm2", "property": "Bader charges", "method": {"name": "r²SCAN, with Bader's analysis of the density", "program": "our DFT code", "known_error": "In our tests on over 100 crystals, our DFT code's and VASP's mean charges of an element differed by 0.01 e in the median, and by about 0.3 e at most, in perchlorates, where our DFT code's match a calculation with all the electrons."}, "notes": ["Sites are numbered by element in the order of the structure's list, and are given only where an element's atoms differ by 0.05 e or more.", "A Bader charge is not an oxidation state: in a salt it's usually smaller, and in an alloy it also counts how the atoms share the space.", "Our own script averages the atoms' charges, and gives any maximum of the density on a bond between two like atoms of a non-metal or metalloid to those atoms.", "Electrons between the atoms, as in an electride, count as an atom's unless the density has a maximum there.", "The values leave out spin–orbit coupling."], "structure": {"cell": {"a": 4.359, "b": 4.468, "c": 17.302}, "sites": [["Sr", "2a", 0, 0, 0], ["La", "2b", 0.5, 0, 0.2152], ["Ir", "2a", 0, 0, 0.7866], ["Ir", "2b", 0.5, 0, 0.4247], ["Ge", "2a", 0, 0, 0.3546], ["Ge", "2a", 0, 0, 0.6481], ["Ge", "2b", 0.5, 0, 0.5654], ["Ge", "2b", 0.5, 0, 0.8563]], "relaxed_in": "r²SCAN", "starting_structure": "a calculated one from the Open Quantum Materials Database"}, "values": {"mean_charges_e": {"Sr": 1.4, "La": 1.59, "Ir": -1.23, "Ge": -0.13}, "charges_of_unlike_sites_e": {"Ir1": -1.27, "Ir2": -1.19, "Ge1": 0.26, "Ge2": -0.51, "Ge3": -0.55, "Ge4": 0.27}, "mean_basin_volumes_Å3": {"Sr": 18.2, "La": 22.1, "Ir": 23.8, "Ge": 20.2}}, "ground_state": {"method": "r²SCAN", "program": "our DFT code", "energy_above_hull_meV_per_atom": 11, "magnetic_order": "none"}, "run_times": {"this_property": ["Our DFT code, r²SCAN single point with Bader charges (8 atoms, 512 k-points): 47 s on 4 vCPUs (AMD EPYC)."]}}